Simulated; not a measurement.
{"formula": "Au5Sn4Sb", "space_group": "R-3m", "property": "Bader charges", "method": {"name": "r²SCAN, with Bader's analysis of the density", "program": "our DFT code", "known_error": "In our tests on over 100 crystals, our DFT code's and VASP's mean charges of an element differed by 0.01 e in the median, and by about 0.3 e at most, in perchlorates, where our DFT code's match a calculation with all the electrons."}, "notes": ["Sites are numbered by element in the order of the structure's list, and are given only where an element's atoms differ by 0.05 e or more.", "A Bader charge is not an oxidation state: in a salt it's usually smaller, and in an alloy it also counts how the atoms share the space.", "Our own script averages the atoms' charges, and gives any maximum of the density on a bond between two like atoms of a non-metal or metalloid to those atoms.", "Electrons between the atoms, as in an electride, count as an atom's unless the density has a maximum there.", "The values leave out spin–orbit coupling."], "values": {"mean_charges_e": {"Au": -0.73, "Sn": 0.78, "Sb": 0.52}, "charges_of_unlike_sites_e": {"Au1": -0.78, "Au2": -0.68, "Au3": -0.76}, "mean_basin_volumes_Å3": {"Au": 25.2, "Sn": 20.4, "Sb": 22.7}}, "structure": {"cell": {"a": 4.104, "c": 47.374}, "sites": [["Au", "3a", 0, 0, 0], ["Au", "6c", 0, 0, 0.2002], ["Au", "6c", 0, 0, 0.3997], ["Sn", "6c", 0, 0, 0.1002], ["Sn", "6c", 0, 0, 0.3002], ["Sb", "3b", 0, 0, 0.5]], "relaxed_in": "r²SCAN", "starting_structure": "a calculated one from the Alexandria database"}, "ground_state": {"method": "r²SCAN", "program": "our DFT code", "energy_above_hull_meV_per_atom": 37, "magnetic_order": "none"}, "run_times": {"this_property": ["Our DFT code, r²SCAN single point with Bader charges (10 atoms, 432 k-points): 26 s on 4 vCPUs (AMD EPYC)."]}}